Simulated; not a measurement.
{"formula": "Cs2NiCrS4", "space_group": "Fddd", "property": "effective masses", "method": {"name": "r²SCAN+rVV10 without spin–orbit coupling or phonons, as the bare bands' conductivity masses, averaged over each edge's carriers at 300 K", "program": "The DFT code and BoltzTraP2 26.3.1"}, "notes": ["A carrier's mass is the harmonic mean over directions.", "The distance to the next band is the least at one k-point, among the states within 0.1 eV of the edge.", "A density-of-states mass is that of one band with both spins which would hold as many carriers.", "The moments are held in their order, which a real crystal may have lost at 300 K. Another order, even of nearly the same energy, can halve or double a heavy mass.", "Values are capped at 50 mₑ. A heavier mass is only rough, and the interpolation's noise can make it far too light.", "Coordinates of k are in the reciprocal axes of the conventional cell.", "The remaining notes are on the crystal's structure and ground state.", "r²SCAN's large moments can open a gap in a chalcogenide or pnictide of Fe, Co or Ni that is really a metal, as FeSe is, though a real gap may also be over twice as wide.", "r²SCAN+rVV10 can choose the wrong magnetic order, or give one to a crystal that really has none."], "caution": "Some of these results are doubtful; see the notes after them.", "structure": {"origin_choice": 2, "cell": {"a": 5.221, "b": 13.986, "c": 23.861}, "sites": [["Cs", "16g", 0.125, 0.125, 0.4469], ["Ni", "8a", 0.125, 0.125, 0.125], ["Cr", "8b", 0.125, 0.125, 0.625], ["S", "32h", 0.1139, 0.2876, 0.9258]], "relaxed_in": "r²SCAN+rVV10", "starting_structure": "a calculated one from the Alexandria database"}, "values": {"electron_mass_mₑ": 4.1, "electron_masses_by_direction_mₑ": {"along c": 2.8, "along b": 5.4, "along a": 5.5}, "electron_density_of_states_mass_mₑ": 3.0, "effective_density_of_conduction_states_at_300_K_per_cm3": 1.3e+20, "conduction_bottom_at": "Γ", "distance_to_the_next_conduction_band_of_its_spin_eV": 0.0, "distance_to_the_conduction_bottom_of_the_other_spin_eV": 0.31, "hole_mass_mₑ": 2.4, "hole_masses_by_direction_mₑ": {"along a": 1.1, "along b": 3.4, "along c": "over 50"}, "hole_density_of_states_mass_mₑ": 4.5, "effective_density_of_valence_states_at_300_K_per_cm3": 2.4e+20, "valence_top_at": "near k = (0.47, 0.87, 0.07)", "distance_to_the_next_valence_band_of_its_spin_eV": 0.0, "distance_to_the_valence_top_of_the_other_spin_eV": 0.14}, "ground_state": {"method": "r²SCAN+rVV10", "program": "dft", "energy_above_hull_meV_per_atom": 40, "magnetic_order": "ferrimagnetic"}, "notes_on_the_results": {"notes": ["Holes, whose edge lies at a point near k = (0.47, 0.87, 0.07): 1.09 mₑ along a, 3.35 along b and 56 along c, with a harmonic mean of 2.43. Their density-of-states mass, that of one band with both spins which would hold as many carriers as all their valleys do, is 4.53 mₑ. At the edge's own wavevector, the next band of its spin lies 0.03 eV lower. Among the states within 0.1 eV of the edge, that vertical distance falls to zero. The other spin's edge lies about 0.14 eV lower.", "HSE06 puts the valence top near k = (0.5, 0.02, 0.04), so the holes' masses may differ from these.", "The gap of these bands, 0.22 eV, is well under HSE06's, 0.91, but HSE06 can overstate the gaps of such compounds, so either may be the nearer.", "The real crystal may be a metal, without these band edges."], "on_the_method": {"known_error": "We have no test on magnets or on bands as narrow as its electrons', whose masses depend strongly on the functional, and whose real carriers often hop as small polarons."}}, "run_times": {"this_property": ["r²SCAN+rVV10 single point with band energies, 6 runs (16 atoms, 160 k-points, spin-polarised): from 42 s (bands at 2 k-points) to 97 s (bands at 320 k-points) on 16 vCPUs (Intel Xeon), summing to 6.5 min.", "BoltzTraP2, band interpolation and Boltzmann transport (16 atoms, 14 bands, 423 irreducible k-points): 6 s on 4 vCPUs (AMD EPYC).", "Together these used 1.7 vCPU-hours."]}}